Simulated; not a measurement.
{"formula": "Fr2NaBi", "space_group": "P6_3/mmc", "property": "spin–orbit splittings at the band edges", "method": {"name": "r²SCAN with spin–orbit coupling", "program": "dft", "known_error": "In our tests on 11 semiconductors with no atom heavier than tellurium, r²SCAN's split-off energies were typically 5% under the measured ones (in Carrier and Wei, arXiv:cond-mat/0403409), while its gaps are usually too narrow, and its spin splittings have had only one test against measurement (Sakano et al., arXiv:1205.3005)."}, "notes": ["The bands, and so the gap, were made self-consistent with spin–orbit coupling, with no atom moved.", "The remaining notes are on the crystal's structure and ground state.", "Nearly all the compounds of Fr from which the hull is built are copies of like elements' compounds, so a missing competing phase is likelier than usual.", "Without spin–orbit coupling, the gap in r²SCAN+rVV10 of a compound of Pb, Bi or Po can be far wider than the real one, as it is in PbTe and Bi₂Te₃.", "With spin–orbit coupling a gap in r²SCAN+rVV10 is usually too narrow, so it needn't be nearer the real one than the gap without."], "values": {"r²SCAN_gap_without_the_coupling_eV": 0.21, "r²SCAN_gap_with_the_coupling_eV": 0.0}, "structure": {"cell": {"a": 5.879, "c": 13.107}, "sites": [["Fr", "4f", "1/3", "2/3", 0.588], ["Na", "2b", 0, 0, 0.25], ["Bi", "2c", "1/3", "2/3", 0.25]], "relaxed_in": "r²SCAN+rVV10", "starting_structure": "a guess, made by putting other elements into another crystal's structure, with its cell estimated from like compounds, by learned potentials and a fit to DFT's volumes"}, "ground_state": {"method": "r²SCAN+rVV10", "program": "dft", "energy_above_hull_meV_per_atom": 1, "magnetic_order": "none"}, "notes_on_the_results": {"notes": ["With the coupling any gap is under 0.05 eV in this functional, so there are no band edges to tell of.", "The remaining notes are on the crystal's structure and ground state.", "Spin–orbit coupling takes the ground state's density of states at the Fermi level from 0.00 to 0.08 per eV per atom."]}, "run_times": {"this_property": ["r²SCAN single point, 2 runs (8 atoms): 13 s (32 k-points) and 21 s (147 k-points) on 4 vCPUs (Intel Xeon).", "r²SCAN single point with band energies, 2 runs (8 atoms, 81 k-points): 20 s (bands at 6 k-points) and 45 s (bands at 46 k-points) on 4 vCPUs (Intel Xeon).", "r²SCAN+SOC single point with band energies (8 atoms, 50 k-points, with a search for the band edges over many further k-points): 12 min on 16 vCPUs (AMD EPYC).", "Together these used 3.3 vCPU-hours."]}}